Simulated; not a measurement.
{"formula": "LaBiSe3", "space_group": "Cmcm", "property": "refractive index and optical absorption", "method": {"name": "r²SCAN+rVV10 by independent particles, moved to HSE06's gap, without excitons, local fields, phonons or spin–orbit coupling", "program": "dft", "known_error": "In our test on PbTe, whose gap spin–orbit coupling nearly closes, this method falsely made it a solar cell of 28% efficiency."}, "notes": ["If p, d or f levels of Bi form a band edge, spin–orbit coupling mixes them, which can brighten a weak or forbidden transition, though not one that parity forbids, and can shrink the spread between polarisations. r²SCAN+rVV10 misplaces the f levels of La, so the transitions from or to them are unreliable.", "The onsets share the error of HSE06's gap. In our tests on 56 compounds of Tl, Pb or Bi, HSE06 without spin–orbit coupling missed the measured gap by 0.5 eV on average, and was usually too wide.", "Coordinates of k are in the reciprocal axes of the conventional cell.", "The remaining notes are on the crystal's structure and ground state.", "The ground state's two gaps alone don't show whether spin–orbit coupling has inverted the bands.", "Without spin–orbit coupling, the gap in r²SCAN+rVV10 of a compound of Pb, Bi or Po can be far wider than the real one, as it is in PbTe and Bi₂Te₃.", "With spin–orbit coupling a gap in r²SCAN+rVV10 is usually too narrow, unless the bands are inverted, so it needn't be nearer the real one than the gap without."], "caution": "Some of these results are doubtful; see the notes after them.", "structure": {"cell": {"a": 4.148, "b": 13.474, "c": 10.15}, "sites": [["La", "4c", 0, 0.2486, 0.25], ["Bi", "4a", 0, 0, 0], ["Se", "4c", 0, 0.9067, 0.25], ["Se", "8f", 0, 0.3501, 0.5578]], "relaxed_in": "r²SCAN+rVV10", "starting_structure": "a calculated one, made by putting other elements into a structure from the Materials Project or the Crystallography Open Database and relaxing it with the learned potential PET-OMat"}, "values": {"refractive_index_at_long_wavelengths": 3.37, "electronic_permittivity": 11.3, "refractive_index_at_589_nm": 4.11, "refractive_index_at_589_nm_by_polarisation": {"along a": 4.27, "along b": 4.14, "along c": 3.9}, "birefringence_at_long_wavelengths": 0.22, "birefringence_at_589_nm": 0.367, "abbe_number": null, "onset_of_direct_absorption_at_1_per_μm_eV": 1.64, "onset_above_band_gap_eV": 0.3, "onset_of_direct_absorption_at_10_per_μm_eV": 2.4, "direct_absorption_at_589_nm_per_μm": 5.4, "efficiency_of_an_ideal_solar_cell_0.5_μm_thick_by_direct_absorption_percent": 25.0}, "ground_state": {"method": "r²SCAN+rVV10", "program": "dft", "energy_above_hull_meV_per_atom": 28, "magnetic_order": "none"}, "notes_on_the_results": {"notes": ["Spin–orbit coupling takes much of HSE06's gap, so this spectrum, which lacks it, may be far from the real one.", "Every transition is moved up by 0.24 eV, which makes the least direct gap 1.39 eV, as in HSE06. The band gap in HSE06 is 1.34 eV, and without phonons nothing is absorbed between the two.", "The transition across r²SCAN+rVV10's least direct gap, at the zone-boundary point k = (0, 1, 0), is weak: its Kane energy 2|p|²/m is 0.04 eV, as a mean over polarisations (0.00 along a, 0.00 along b and 0.13 along c). The first transition at that point whose mean Kane energy is 1 eV or more lies 0.04 eV higher.", "Some polarisation reaches 1 per μm at 1.48 eV, and at 1.78 eV all of them do, a spread of 0.30 eV. By axis, it is first reached at 1.70 eV along a, 1.48 eV along b and 1.78 eV along c.", "Up to 8 eV, the mean ε₂, smoothed by 0.1 eV, has a peak of 23 at 3.1 eV.", "Light of 589 nm lies above the direct gap, so the index there is the real part of a complex one, which we haven't tested and which can change fast with the wavelength. The mean index rises by 0.7308 from 656 to 486 nm, for an Abbe number of 4.3, which doesn't count, since the crystal absorbs at or near those wavelengths.", "Sunlight (AM1.5G) offers 35.0 mA/cm² above the band gap of 1.34 eV, of which a film 500 nm thick on a mirror, with no reflection at its front, absorbs 26.2 by direct transitions. With only the radiative loss of a perfect absorber with that gap, a film's efficiency would be 25.0%.", "Spin–orbit coupling, which is left out, narrows the least direct gap by 0.96 eV, and may move the onsets by as much. The absorption at 589 nm could then be much stronger. A solar cell's efficiency could be far from this one.", "The remaining notes are on the crystal's structure and ground state.", "Another structure of this formula, one from Alexandria in space group Pnma, lies 6 meV per atom below the crystal."]}, "run_times": {"this_property": ["HSE06 single point with band energies (10 atoms, 81 k-points, bands at 6 k-points): 28 s on 16 vCPUs (AMD EPYC).", "r²SCAN+rVV10 single point with independent-particle optics (10 atoms, 81 k-points, 149 bands, k·p interpolation between the k-points): 1.9 min on 4 vCPUs (Intel Xeon).", "r²SCAN+rVV10 single point with independent-particle optics (10 atoms, 81 k-points, 1 k-point for the optics, 40 empty bands): 38 s on 4 vCPUs (Intel Xeon).", "Together these used 17 vCPU-minutes."]}}